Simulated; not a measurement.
{"formula": "Pd3CuS", "space_group": "P2_1", "property": "plasma frequency and Fermi velocity", "method": {"name": "r²SCAN", "program": "The DFT code and BoltzTraP2 26.3.1", "known_error": "In our tests on 28 metals, its plasma frequencies missed the measured ones by 13% in the median and were mostly too high, most of all in the magnets Fe and FeSn, at 1.7 and 2.6 times the measured."}, "notes": ["BoltzTraP2 interpolated the bands from 1008 irreducible k-points. The sums over the Fermi surface are at 300 K, without spin–orbit coupling. The plasma frequency is Drude's, unscreened. All electrons are taken to have one mean free path λ, which isn't calculated. Correlations that make electrons heavier are left out."], "structure": {"cell": {"a": 5.378, "b": 4.371, "c": 6.357, "beta": 91}, "sites": [["Pd", "2a", 0.171, 0, 0.2208], ["Pd", "2a", 0.2119, 0.4944, 0.5107], ["Pd", "2a", 0.3134, 0.5073, 0.9789], ["Cu", "2a", 0.1122, 0.9896, 0.8016], ["S", "2a", 0.482, 0.1926, 0.7121]], "relaxed_in": "r²SCAN", "starting_structure": "a calculated one from the Alexandria database"}, "values": {"plasma_frequency_eV": 2.94, "rms_fermi_velocity_1e5_m_per_s": 3.11, "resistivity_times_mean_free_path_1e-16_ohm_m2": 19.2, "lowest_plasma_frequency_eV": 2.69, "highest_plasma_frequency_eV": 3.25, "resistivity_times_mean_free_path_along_best_axis_1e-16_ohm_m2": 14.9, "resistivity_times_mean_free_path_along_worst_axis_1e-16_ohm_m2": 23.2}, "ground_state": {"method": "r²SCAN", "program": "dft", "energy_above_hull_meV_per_atom": 102, "magnetic_order": "none"}, "notes_on_the_results": {"notes": ["The plasma frequency is 3.25 eV at 3° from [10−1], 2.86 along b and 2.69 at 7° from [101], with a root mean square of 2.94. On their own k-mesh, these sums have 0.51 states per eV and atom at the Fermi level.", "The resistivity times λ is 14.9 × 10⁻¹⁶ Ω m² at 2° from [10−1], 21.9 along b and 23.2 at 12° from [101], with a harmonic mean of 19.2."]}, "run_times": {"this_property": ["r²SCAN single point with band energies, 6 runs (10 atoms, 288 k-points): from 17 s (bands at 384 k-points) to 43 s (bands at 504 k-points) on 16 vCPUs, summing to 2.6 min.", "BoltzTraP2, band interpolation and Boltzmann transport, 3 runs (10 atoms): from 2 s (5 bands, 145 irreducible k-points) to 5 s (6 bands, 1,008 irreducible k-points) on 4 vCPUs (AMD EPYC), summing to 10 s.", "Together these used 42 vCPU-minutes."]}}